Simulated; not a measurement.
{"formula": "LiPa2O5", "space_group": "C2/c", "property": "Bader charges", "method": {"name": "r²SCAN, with Bader's analysis of the density", "program": "our DFT code", "known_error": "In our tests on over 100 crystals, our DFT code's and VASP's mean charges of an element differed by 0.01 e in the median, and by about 0.3 e at most, in perchlorates, where our DFT code's match a calculation with all the electrons."}, "notes": ["Sites are numbered by element in the order of the structure's list, and are given only where an element's atoms differ by 0.05 e or more.", "A Bader charge is not an oxidation state: in a salt it's usually smaller, and in an alloy it also counts how the atoms share the space.", "Our own script averages the atoms' charges, and gives any maximum of the density on a bond between two like atoms of a non-metal or metalloid to those atoms.", "Electrons between the atoms, as in an electride, count as an atom's unless the density has a maximum there.", "The values leave out spin–orbit coupling.", "The remaining notes are on the crystal's structure and ground state.", "Few compounds of Pa have been made, so a missing competing phase is likelier than usual.", "A partly filled 5f shell has several states in r²SCAN, and a calculation can end in one that is up to 0.1 eV per atom above the lowest, with another gap and another ranking of the magnetic orders.", "r²SCAN can give a metal moments that are too large, or that the real one lacks, and can choose the wrong order."], "caution": "The crystal's structure or ground state is in some doubt; see the notes after the results.", "values": {"mean_charges_e": {"Li": 0.89, "Pa": 2.84, "O": -1.32}, "charges_of_unlike_sites_e": {"O1": -1.29, "O2": -1.3, "O3": -1.34}, "mean_basin_volumes_Å3": {"Li": 2.8, "Pa": 15.4, "O": 12.4}}, "structure": {"cell": {"a": 12.393, "b": 5.297, "c": 5.842, "beta": 95.97}, "sites": [["Li", "4c", 0.25, 0.25, 0], ["Pa", "8f", 0.108, 0.235, 0.5635], ["O", "4e", 0, 0.062, 0.25], ["O", "8f", 0.0883, 0.385, 0.914], ["O", "8f", 0.2197, 0.0705, 0.3264]], "relaxed_in": "r²SCAN", "starting_structure": "a calculated one from the Alexandria database"}, "ground_state": {"method": "r²SCAN", "program": "our DFT code", "energy_above_hull_meV_per_atom": 55, "magnetic_order": "ferromagnetic", "kind_of_order_is_decided_in_this_method": false}, "notes_on_the_results": {"notes": ["The remaining notes are on the crystal's structure and ground state.", "The ground state's moments on protactinium are the spins alone, without the orbital moments that spin–orbit coupling brings. The real moments on protactinium, and their order, may be quite different, or they may vanish.", "The magnetic order is undecided, since the lowest states are too close to rank with confidence.", "r²SCAN puts the filled 5f levels of protactinium too high and the empty ones too low, which can close a gap, and then makes its magnetic order unreliable. Such salts are usually insulators, so the real crystal may well have a gap.", "Spin–orbit coupling takes the ground state's density of states at the Fermi level from 0.26 to 0.50 per eV per atom."]}, "run_times": {"this_property": ["Our DFT code, r²SCAN single point with Bader charges (16 atoms, 480 k-points, spin-polarised): 1.8 min on 16 vCPUs (Intel Xeon)."]}}